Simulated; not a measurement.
{"material": "Si₀.₀₉₃₇₅Ge₀.₉₀₆₂₅/GaAs₀.₇₅P₀.₁₂₅Sb₀.₁₂₅ on Ge(110)", "family": "junctions between semiconductors of different families", "design": {"substrate": "Ge", "face": "110", "first": "Si0.09375Ge0.90625", "second": "GaAs0.75P0.125Sb0.125"}, "junction": "Si₀.₀₉₃₇₅Ge₀.₉₀₆₂₅/GaAs₀.₇₅P₀.₁₂₅Sb₀.₁₂₅ on Ge(110)", "substrate": "Ge", "face": "110", "method": "VASP. Each layer is strained to the substrate's lattice and relaxed in r²SCAN+rVV10. Its band edges are HSE06's, plus the shift that spin–orbit coupling gives the valence edge in r²SCAN. A superlattice of the two, relaxed in r²SCAN, lines them up. An alloy's conduction edge is the centre of its lowest unfolded valley. Its valence edge comes from the centre of its cell's three top levels, split again by the standard three-band formula, with its parents' calculated splitting under this strain and the cell's own strength of spin–orbit coupling.", "check_against_measurements": {"summary": "Against 14 measured junctions between families, the barrier for holes missed by 0.38 eV on average and by up to 0.75. Ten have germanium or its tin alloy as one side, six of them from one laboratory, and all ten steps came out too large in size. Only two join a III–V to a II–VI, and both came out about 0.2 eV too small. The other two, with silicon and copper chloride, came out 0.6 eV too small, and silicon-rich layers were left out of these rules after that was seen. Ten were measured on (001), where the offset depends on the interface's make-up, and all were calculated on (110). Barriers for electrons missed by 0.34 on average, their changes were no better than predicting none, and the gaps weren't scored.", "properties": {"barrier for holes": {"bar": "missed, with values 0.38 eV off on average against a bar of 0.34, though its error in a change is 0.17 where predicting no change has 0.49", "least_change_taken_as_resolved": "0.65 eV"}}, "failed": {"barrier for electrons": "an error in a change of 0.34 eV, against a bar of 0.17 and 0.33 for predicting no change"}}, "limits": "The atoms are at rest and the interfaces abrupt. Each layer is taken as coherent and uniform, whether or not it could be grown so. This method's gaps are mostly too small, by up to about 0.3 eV in cubic III–V compounds, 0.5 in cubic II–VI ones and 0.9 in ZnO, so it can close a narrow gap that is really open. Real interfaces between families mix and dope each other, which is left out. Against the centre of the top levels in cells of 256 atoms, in r²SCAN without spin–orbit coupling, an alloy's valence edge was mostly within 0.04 eV, but up to 0.12 too low in alloys of very unlike anions, whose highest, partly localised level lay up to 0.18 above it. The small cell also mixes the valleys, so the conduction edge can lie 0.3 eV above the cell's lowest level, and is then uncertain by about 0.1.", "definition": "A barrier is the step in energy that a carrier meets in passing from the first layer into the second, as the mean of the superlattice's two interfaces. For electrons it is the second layer's conduction edge less the first's, and for holes the first layer's valence edge less the second's.", "barriers_eV": {"HSE06": {"electrons": 0.07, "holes": 0.422}, "HSE06 with spin–orbit coupling": {"electrons": 0.07, "holes": 0.378}}, "alignment_as_calculated": "of type I, with both carriers in the first layer, though its smaller barrier is near enough to zero for the method's error to change the type", "first_layer": {"material": "Si0.09375Ge0.90625", "cell": "one special quasirandom structure of 32 atoms", "unstrained_a_by_Vegards_law_A": 5.63, "mean_strain_in_plane_percent": 0.36, "strain_along_growth_axis_percent": -0.21, "mean_tensile_stress_in_plane_GPa": 0.7, "mean_bond_lengths_A": {"Ge–Ge": 2.449, "Si–Ge": 2.413, "Si–Si": 2.373}, "band_gap_eV": {"HSE06": 0.825, "HSE06 with spin–orbit coupling": 0.749}, "HSE06_valleys_above_conduction_edge_eV": {"L": [0.02, 0.0, 0.06, 0.07], "Δ": [0.18, 0.18, 0.19], "Γ": [0.26], "X": [0.32, 0.34, 0.31]}, "splitting_of_top_two_valence_bands_from_its_parents_under_this_strain_eV": 0.029, "small_cells_own_highest_level_above_the_valence_edge_eV": 0.006, "structure_before_relaxing": {"cell_A": [[7.99, 0.0, 0.0], [0.0, 11.3, 0.0], [0.0, 0.0, 7.945]], "symbols": ["Si", "Si", "Ge", "Ge", "Ge", "Ge", "Si", "Ge", "Ge", "Ge", "Ge", "Ge", "Ge", "Ge", "Ge", "Ge", "Ge", "Ge", "Ge", "Ge", "Ge", "Ge", "Ge", "Ge", "Ge", "Ge", "Ge", "Ge", "Ge", "Ge", "Ge", "Ge"], "positions_A": [[0.0, 0.0, 0.993], [0.0, 1.412, 2.979], [1.998, 2.825, 2.979], [1.998, 4.238, 0.993], [0.0, 0.0, 4.966], [0.0, 1.412, 6.952], [1.998, 2.825, 6.952], [1.998, 4.238, 4.966], [0.0, 5.65, 0.993], [0.0, 7.062, 2.979], [1.998, 8.475, 2.979], [1.998, 9.888, 0.993], [0.0, 5.65, 4.966], [0.0, 7.062, 6.952], [1.998, 8.475, 6.952], [1.998, 9.888, 4.966], [3.995, 0.0, 0.993], [3.995, 1.412, 2.979], [5.993, 2.825, 2.979], [5.993, 4.238, 0.993], [3.995, 0.0, 4.966], [3.995, 1.412, 6.952], [5.993, 2.825, 6.952], [5.993, 4.238, 4.966], [3.995, 5.65, 0.993], [3.995, 7.062, 2.979], [5.993, 8.475, 2.979], [5.993, 9.888, 0.993], [3.995, 5.65, 4.966], [3.995, 7.062, 6.952], [5.993, 8.475, 6.952], [5.993, 9.888, 4.966]]}, "structure_after_relaxing": {"cell_A": [[7.99, 0.0, 0.0], [0.0, 11.3, 0.0], [0.0, 0.0, 7.946]], "symbols": ["Si", "Si", "Ge", "Ge", "Ge", "Ge", "Si", "Ge", "Ge", "Ge", "Ge", "Ge", "Ge", "Ge", "Ge", "Ge", "Ge", "Ge", "Ge", "Ge", "Ge", "Ge", "Ge", "Ge", "Ge", "Ge", "Ge", "Ge", "Ge", "Ge", "Ge", "Ge"], "positions_A": [[0.004, 0.025, 1.015], [0.001, 1.393, 2.954], [1.967, 2.795, 2.975], [1.994, 4.211, 0.97], [0.004, 0.026, 4.944], [0.027, 1.415, 6.98], [1.993, 2.818, 6.956], [1.989, 4.205, 4.988], [0.005, 5.642, 0.989], [0.005, 7.058, 2.98], [1.993, 8.479, 2.976], [1.966, 9.918, 0.998], [0.005, 5.641, 4.97], [-0.0, 7.065, 6.952], [1.988, 8.486, 6.957], [1.992, 9.895, 4.962], [3.99, 0.004, 0.99], [3.995, 1.415, 2.979], [6.024, 2.794, 2.975], [5.997, 4.234, 0.996], [3.99, 0.004, 4.97], [3.968, 1.437, 6.953], [5.997, 2.817, 6.956], [6.002, 4.227, 4.962], [3.991, 5.636, 0.993], [3.991, 7.064, 2.975], [5.997, 8.479, 2.976], [6.023, 9.924, 0.994], [3.991, 5.635, 4.966], [3.995, 7.071, 6.957], [6.002, 8.486, 6.957], [5.997, 9.902, 4.967]]}}, "second_layer": {"material": "GaAs0.75P0.125Sb0.125", "cell": "one special quasirandom structure of 32 atoms", "unstrained_a_by_Vegards_law_A": 5.681, "mean_strain_in_plane_percent": -0.55, "strain_along_growth_axis_percent": 0.35, "mean_tensile_stress_in_plane_GPa": -0.9, "mean_bond_lengths_A": {"Ga–As": 2.447, "Ga–P": 2.386, "Ga–Sb": 2.571}, "band_gap_eV": {"HSE06": 1.318, "HSE06 with spin–orbit coupling": 1.197}, "HSE06_valleys_above_conduction_edge_eV": {"Γ": [0.0], "L": [0.32, 0.33, 0.23, 0.24], "Δ": [0.52, 0.5, 0.45], "X": [0.58, 0.56, 0.51]}, "splitting_of_top_two_valence_bands_from_its_parents_under_this_strain_eV": 0.042, "small_cells_own_highest_level_above_the_valence_edge_eV": 0.005, "structure_before_relaxing": {"cell_A": [[7.99, 0.0, 0.0], [0.0, 11.3, 0.0], [0.0, 0.0, 8.061]], "symbols": ["Ga", "As", "Ga", "As", "Ga", "As", "Ga", "P", "Ga", "As", "Ga", "As", "Ga", "As", "Ga", "As", "Ga", "As", "Ga", "As", "Ga", "Sb", "Ga", "Sb", "Ga", "As", "Ga", "As", "Ga", "P", "Ga", "As"], "positions_A": [[0.0, 0.0, 1.008], [0.0, 1.412, 3.023], [1.998, 2.825, 3.023], [1.998, 4.238, 1.008], [0.0, 0.0, 5.038], [0.0, 1.412, 7.053], [1.998, 2.825, 7.053], [1.998, 4.238, 5.038], [0.0, 5.65, 1.008], [0.0, 7.062, 3.023], [1.998, 8.475, 3.023], [1.998, 9.888, 1.008], [0.0, 5.65, 5.038], [0.0, 7.062, 7.053], [1.998, 8.475, 7.053], [1.998, 9.888, 5.038], [3.995, 0.0, 1.008], [3.995, 1.412, 3.023], [5.993, 2.825, 3.023], [5.993, 4.238, 1.008], [3.995, 0.0, 5.038], [3.995, 1.412, 7.053], [5.993, 2.825, 7.053], [5.993, 4.238, 5.038], [3.995, 5.65, 1.008], [3.995, 7.062, 3.023], [5.993, 8.475, 3.023], [5.993, 9.888, 1.008], [3.995, 5.65, 5.038], [3.995, 7.062, 7.053], [5.993, 8.475, 7.053], [5.993, 9.888, 5.038]]}, "structure_after_relaxing": {"cell_A": [[7.99, 0.0, 0.0], [0.0, 11.3, 0.0], [0.0, 0.0, 8.062]], "symbols": ["Ga", "As", "Ga", "As", "Ga", "As", "Ga", "P", "Ga", "As", "Ga", "As", "Ga", "As", "Ga", "As", "Ga", "As", "Ga", "As", "Ga", "Sb", "Ga", "Sb", "Ga", "As", "Ga", "As", "Ga", "P", "Ga", "As"], "positions_A": [[0.025, -0.02, 1.003], [0.024, 1.395, 3.014], [1.997, 2.88, 3.062], [1.988, 4.271, 1.012], [0.001, -0.01, 5.042], [0.039, 1.397, 7.062], [1.919, 2.951, 7.005], [1.987, 4.282, 5.028], [0.004, 5.679, 1.023], [0.02, 7.075, 3.017], [1.986, 8.477, 3.009], [1.989, 9.844, 1.014], [0.125, 5.716, 5.025], [0.017, 7.074, 7.061], [2.041, 8.457, 7.07], [1.99, 9.846, 5.033], [3.975, -0.086, 1.092], [3.967, 1.395, 3.013], [5.987, 2.757, 2.939], [6.0, 4.273, 1.024], [3.995, -0.074, 4.951], [3.976, 1.4, 7.06], [6.094, 2.83, 7.15], [5.997, 4.266, 5.031], [3.986, 5.692, 0.964], [3.972, 7.068, 3.019], [6.002, 8.447, 3.031], [6.001, 9.846, 1.015], [3.867, 5.727, 5.086], [3.969, 7.071, 7.061], [5.943, 8.431, 7.045], [6.0, 9.847, 5.031]]}}, "superlattice_before_relaxing": {"cell_A": [[7.99, 0.0, 0.0], [0.0, 11.3, 0.0], [0.0, 0.0, 32.015]], "symbols": ["Si", "Si", "Ge", "Ge", "Ge", "Ge", "Si", "Ge", "Ge", "Ge", "Ge", "Ge", "Ge", "Ge", "Ge", "Ge", "Ge", "Ge", "Ge", "Ge", "Ge", "Ge", "Ge", "Ge", "Ge", "Ge", "Ge", "Ge", "Ge", "Ge", "Ge", "Ge", "Si", "Si", "Ge", "Ge", "Ge", "Ge", "Si", "Ge", "Ge", "Ge", "Ge", "Ge", "Ge", "Ge", "Ge", "Ge", "Ge", "Ge", "Ge", "Ge", "Ge", "Ge", "Ge", "Ge", "Ge", "Ge", "Ge", "Ge", "Ge", "Ge", "Ge", "Ge", "Ga", "As", "Ga", "As", "Ga", "As", "Ga", "P", "Ga", "As", "Ga", "As", "Ga", "As", "Ga", "As", "Ga", "As", "Ga", "As", "Ga", "Sb", "Ga", "Sb", "Ga", "As", "Ga", "As", "Ga", "P", "Ga", "As", "Ga", "As", "Ga", "As", "Ga", "As", "Ga", "P", "Ga", "As", "Ga", "As", "Ga", "As", "Ga", "As", "Ga", "As", "Ga", "As", "Ga", "Sb", "Ga", "Sb", "Ga", "As", "Ga", "As", "Ga", "P", "Ga", "As"], "positions_A": [[0.004, 0.025, 1.015], [0.001, 1.393, 2.954], [1.967, 2.795, 2.975], [1.994, 4.211, 0.97], [0.004, 0.026, 4.944], [0.027, 1.415, 6.98], [1.993, 2.818, 6.956], [1.989, 4.205, 4.988], [0.005, 5.642, 0.989], [0.005, 7.058, 2.98], [1.993, 8.479, 2.976], [1.966, 9.918, 0.998], [0.005, 5.641, 4.97], [7.99, 7.065, 6.952], [1.988, 8.486, 6.957], [1.992, 9.895, 4.962], [3.99, 0.004, 0.99], [3.995, 1.415, 2.979], [6.024, 2.794, 2.975], [5.997, 4.234, 0.996], [3.99, 0.004, 4.97], [3.968, 1.437, 6.953], [5.997, 2.817, 6.956], [6.002, 4.227, 4.962], [3.991, 5.636, 0.993], [3.991, 7.064, 2.975], [5.997, 8.479, 2.976], [6.023, 9.924, 0.994], [3.991, 5.635, 4.966], [3.995, 7.071, 6.957], [6.002, 8.486, 6.957], [5.997, 9.902, 4.967], [0.004, 0.025, 8.961], [0.001, 1.393, 10.9], [1.967, 2.795, 10.92], [1.994, 4.211, 8.916], [0.004, 0.026, 12.889], [0.027, 1.415, 14.925], [1.993, 2.818, 14.902], [1.989, 4.205, 12.934], [0.005, 5.642, 8.934], [0.005, 7.058, 10.925], [1.993, 8.479, 10.921], [1.966, 9.918, 8.944], [0.005, 5.641, 12.916], [7.99, 7.065, 14.898], [1.988, 8.486, 14.903], [1.992, 9.895, 12.908], [3.99, 0.004, 8.935], [3.995, 1.415, 10.925], [6.024, 2.794, 10.92], [5.997, 4.234, 8.942], [3.99, 0.004, 12.915], [3.968, 1.437, 14.899], [5.997, 2.817, 14.902], [6.002, 4.227, 12.907], [3.991, 5.636, 8.939], [3.991, 7.064, 10.921], [5.997, 8.479, 10.921], [6.023, 9.924, 8.939], [3.991, 5.635, 12.911], [3.995, 7.071, 14.902], [6.002, 8.486, 14.903], [5.997, 9.902, 12.912], [0.025, 11.28, 16.894], [0.024, 1.395, 18.905], [1.997, 2.88, 18.953], [1.988, 4.271, 16.904], [0.001, 11.29, 20.933], [0.039, 1.397, 22.953], [1.919, 2.951, 22.896], [1.987, 4.282, 20.919], [0.004, 5.679, 16.914], [0.02, 7.075, 18.908], [1.986, 8.477, 18.9], [1.989, 9.844, 16.905], [0.125, 5.716, 20.916], [0.017, 7.074, 22.952], [2.041, 8.457, 22.961], [1.99, 9.846, 20.924], [3.975, 11.214, 16.983], [3.967, 1.395, 18.904], [5.987, 2.757, 18.831], [6.0, 4.273, 16.916], [3.995, 11.226, 20.842], [3.976, 1.4, 22.952], [6.094, 2.83, 23.041], [5.997, 4.266, 20.923], [3.986, 5.692, 16.855], [3.972, 7.068, 18.91], [6.002, 8.447, 18.923], [6.001, 9.846, 16.906], [3.867, 5.727, 20.977], [3.969, 7.071, 22.952], [5.943, 8.431, 22.936], [6.0, 9.847, 20.922], [0.025, 11.28, 24.956], [0.024, 1.395, 26.967], [1.997, 2.88, 27.015], [1.988, 4.271, 24.965], [0.001, 11.29, 28.995], [0.039, 1.397, 31.015], [1.919, 2.951, 30.958], [1.987, 4.282, 28.981], [0.004, 5.679, 24.976], [0.02, 7.075, 26.97], [1.986, 8.477, 26.962], [1.989, 9.844, 24.967], [0.125, 5.716, 28.978], [0.017, 7.074, 31.014], [2.041, 8.457, 31.023], [1.99, 9.846, 28.986], [3.975, 11.214, 25.045], [3.967, 1.395, 26.966], [5.987, 2.757, 26.893], [6.0, 4.273, 24.977], [3.995, 11.226, 28.904], [3.976, 1.4, 31.014], [6.094, 2.83, 31.103], [5.997, 4.266, 28.984], [3.986, 5.692, 24.917], [3.972, 7.068, 26.972], [6.002, 8.447, 26.985], [6.001, 9.846, 24.968], [3.867, 5.727, 29.039], [3.969, 7.071, 31.014], [5.943, 8.431, 30.998], [6.0, 9.847, 28.984]]}, "superlattice_after_relaxing": {"cell_A": [[7.99, 0.0, 0.0], [0.0, 11.3, 0.0], [0.0, 0.0, 32.015]], "symbols": ["Si", "Si", "Ge", "Ge", "Ge", "Ge", "Si", "Ge", "Ge", "Ge", "Ge", "Ge", "Ge", "Ge", "Ge", "Ge", "Ge", "Ge", "Ge", "Ge", "Ge", "Ge", "Ge", "Ge", "Ge", "Ge", "Ge", "Ge", "Ge", "Ge", "Ge", "Ge", "Si", "Si", "Ge", "Ge", "Ge", "Ge", "Si", "Ge", "Ge", "Ge", "Ge", "Ge", "Ge", "Ge", "Ge", "Ge", "Ge", "Ge", "Ge", "Ge", "Ge", "Ge", "Ge", "Ge", "Ge", "Ge", "Ge", "Ge", "Ge", "Ge", "Ge", "Ge", "Ga", "As", "Ga", "As", "Ga", "As", "Ga", "P", "Ga", "As", "Ga", "As", "Ga", "As", "Ga", "As", "Ga", "As", "Ga", "As", "Ga", "Sb", "Ga", "Sb", "Ga", "As", "Ga", "As", "Ga", "P", "Ga", "As", "Ga", "As", "Ga", "As", "Ga", "As", "Ga", "P", "Ga", "As", "Ga", "As", "Ga", "As", "Ga", "As", "Ga", "As", "Ga", "As", "Ga", "Sb", "Ga", "Sb", "Ga", "As", "Ga", "As", "Ga", "P", "Ga", "As"], "positions_A": [[0.011, 0.033, 1.024], [-0.003, 1.473, 2.922], [1.967, 2.879, 2.948], [1.973, 4.305, 0.941], [0.006, 0.111, 4.925], [0.028, 1.49, 6.972], [1.992, 2.893, 6.97], [1.99, 4.263, 4.988], [0.001, 5.725, 1.03], [-0.003, 7.144, 3.012], [1.985, 8.542, 3.009], [1.951, 9.908, 1.001], [0.003, 5.694, 4.976], [7.99, 7.137, 6.95], [1.987, 8.562, 6.967], [1.994, 9.977, 4.977], [3.986, -0.065, 1.134], [3.999, 1.498, 2.998], [6.024, 2.889, 2.989], [6.014, 4.303, 0.996], [3.987, 0.094, 4.993], [3.964, 1.514, 6.977], [5.995, 2.887, 6.982], [5.998, 4.288, 4.99], [3.991, 5.708, 0.947], [3.997, 7.147, 2.946], [6.003, 8.561, 2.997], [6.037, 9.906, 0.956], [3.99, 5.699, 4.939], [3.993, 7.144, 6.937], [6.001, 8.562, 6.964], [5.994, 9.991, 4.979], [0.004, 0.1, 8.952], [0.001, 1.463, 10.888], [1.964, 2.868, 10.944], [1.991, 4.287, 8.932], [0.006, 0.11, 12.881], [0.029, 1.471, 14.923], [1.996, 2.858, 14.914], [1.988, 4.285, 12.966], [0.003, 5.72, 8.939], [0.004, 7.134, 10.931], [1.991, 8.555, 10.938], [1.963, 9.99, 8.957], [0.003, 5.724, 12.922], [7.983, 7.083, 14.945], [1.993, 8.484, 14.872], [1.991, 9.974, 12.926], [3.987, 0.074, 8.946], [3.992, 1.487, 10.928], [6.025, 2.864, 10.931], [5.996, 4.311, 8.959], [3.987, 0.087, 12.92], [3.963, 1.474, 14.924], [5.99, 2.852, 14.857], [5.999, 4.314, 12.905], [3.989, 5.714, 8.932], [3.988, 7.142, 10.919], [5.997, 8.556, 10.945], [6.024, 9.998, 8.954], [3.989, 5.715, 12.91], [3.999, 7.081, 14.944], [5.994, 8.506, 14.896], [5.997, 9.987, 12.94], [0.014, 11.288, 16.866], [0.029, 1.311, 18.937], [1.998, 2.789, 18.981], [1.998, 4.168, 16.921], [0.001, 11.207, 20.948], [0.041, 1.321, 22.96], [1.922, 2.875, 22.882], [1.986, 4.22, 20.92], [0.002, 5.607, 16.876], [0.03, 6.994, 18.886], [1.993, 8.416, 18.87], [2.0, 9.855, 16.896], [0.126, 5.658, 20.915], [0.018, 7.003, 22.955], [2.042, 8.383, 22.95], [1.989, 9.766, 20.909], [3.98, 11.289, 16.841], [3.962, 1.311, 18.887], [5.99, 2.656, 18.82], [5.99, 4.18, 16.906], [3.997, 11.14, 20.82], [3.981, 1.323, 22.93], [6.098, 2.758, 23.017], [6.0, 4.201, 20.894], [3.992, 5.62, 16.903], [3.966, 6.99, 18.944], [5.998, 8.367, 18.911], [5.989, 9.862, 16.945], [3.868, 5.66, 21.003], [3.971, 6.999, 22.97], [5.943, 8.356, 22.933], [6.004, 9.763, 20.915], [0.026, 11.208, 24.966], [0.024, 1.326, 26.977], [2.0, 2.806, 26.99], [1.99, 4.194, 24.947], [0.001, 11.198, 28.991], [0.04, 1.325, 31.02], [1.908, 2.93, 30.955], [1.988, 4.2, 28.946], [0.007, 5.602, 24.971], [0.021, 6.997, 26.965], [1.991, 8.396, 26.942], [1.992, 9.773, 24.954], [0.125, 5.628, 28.971], [0.024, 7.053, 30.976], [2.042, 8.465, 31.051], [1.994, 9.768, 28.959], [3.977, 11.145, 25.036], [3.969, 1.325, 26.96], [5.988, 2.688, 26.879], [6.002, 4.196, 24.959], [3.996, 11.148, 28.895], [3.974, 1.366, 30.992], [6.105, 2.786, 31.15], [5.997, 4.176, 28.989], [3.988, 5.614, 24.921], [3.977, 6.987, 26.97], [6.002, 8.37, 26.96], [6.003, 9.776, 24.954], [3.868, 5.648, 29.039], [3.965, 7.045, 30.987], [5.944, 8.42, 31.01], [5.998, 9.768, 28.952]]}, "run_times": ["r²SCAN+rVV10 relaxation of a strained layer in VASP, 2 runs (32 atoms): 1,508 to 2,085 s each on 16 vCPUs (AMD EPYC, Intel Xeon).", "r²SCAN and HSE06 levels of a strained layer in VASP, 2 runs (32 atoms): 1,903 to 5,006 s each on 16 vCPUs (AMD EPYC).", "r²SCAN levels of a strained layer, without and with spin–orbit coupling, in VASP, 2 runs (32 atoms): 1,039 s each on 16 vCPUs (AMD EPYC).", "r²SCAN relaxation of the superlattice in VASP (128 atoms): 2,905 s on 60 vCPUs (AMD EPYC)."]}